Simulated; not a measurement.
{"material": "amorphous SiO₂/largely crystalline HfO₂ with an oxide layer of 75% Al and 25% Pb", "family": "dipole layers between amorphous silica and largely crystalline hafnia", "design": {"dopant": "Pb", "codopant": "Al", "share": 75}, "added_cations_1e14_per_cm2": {"Al": 5.44, "Pb": 1.81}, "method": "Learned potentials made this structure. NEP89 quenched the two films, and PET-MAD relaxed them, and then, with every mass set to 25 u, melted the middle of the stack at 5000 K, held it at 3200 K for 4.5 ps, cooled it to 1400 K in 9 ps and then to 100 K, and relaxed it. r²SCAN at 500 eV (PAW, Γ point, dipole correction) then relaxed it for up to 12 steps, towards 0.12 eV/Å. Atoms tagged 0 stayed where the potentials put them, and those tagged 2 moved as one body. The undoped stacks' and crystalline oxides' values were calculated beforehand in the DFT code, with the same PAW files. A threshold shift is the vacuum step of a blank, which is the same stack with a layer of HfO₂, less this stack's.", "check_against_measurements": "This method missed its check: for six elements, differences between mean shifts were 0.32 V off, where 0.25 was allowed and predicting no change gives 0.44. That supports a large change's direction, and not its size. The other quantities are unchecked. Measured with Al alone, in other stacks: +40 mV for each 10¹⁴/cm² (Suarez-Segovia et al., IEEE Electron Device Letters), and +0.12 V for 0.56 nm of its oxide (Zheng et al., IEEE Transactions on Electron Devices, 2022). No measured shift was compared for Pb.", "limits": "There is no silicon channel, gate metal or fixed charge, and the layer was put at the interface by hand. The potentials have no explicit long-range electrostatics. PET-MAD's energies favour large dipoles more than r²SCAN's do, so it probably exaggerates differences between layers. The slab's free faces can set its gap. The melt's height is fixed by an assumed volume for each oxide, which the added thickness mostly repeats.", "note": "This is one small glass. Its step scatters from glass to glass by 0.6 to 1.2 V, depending on the layer, so only the mean of many is a prediction. A state's shares are as the DFT code divides it among the atoms, and another division would give other shares.", "zero_of_the_shifts": "The blank only adds HfO₂ to HfO₂, which should shift nothing, yet its vacuum step lies 0.26 ± 0.05 V from that of the stack with no layer, for an unknown cause. So the zero of these shifts is unsure by about that much, and those from the blank were mostly more negative than the measured ones. This layer's mean shift is negative from the blank and positive from the stack with no layer, so the calculation doesn't show which way it moves a threshold.", "threshold_shift_of_all_cells_V": {"mean": -0.208, "standard_error": 0.081, "cells": 128, "mean_from_the_stack_with_no_layer": 0.057}, "r2SCAN": {"vacuum_step_hafnia_less_silica_eV": -0.079, "slab_gap_eV": 3.903, "highest_filled_state_shares": {"O": 0.82, "Si": 0.01, "Hf": 0.03, "Al": 0.01, "Pb": 0.13}, "lowest_empty_state_shares": {"O": 0.41, "Si": 0.06, "Hf": 0.0, "Al": 0.01, "Pb": 0.53}, "threshold_shift_V": -1.26, "largest_force_left_eV_per_angstrom": 0.084, "dopants": {"Al": {"effective_coordination_number": 4.21, "oxygen_bond_angstrom": 1.801, "share_of_its_oxygens_on_Si": 0.3, "share_of_its_oxygens_on_Hf": 0.55}, "Pb": {"effective_coordination_number": 4.32, "oxygen_bond_angstrom": 2.456, "share_of_its_oxygens_on_Si": 0.5, "share_of_its_oxygens_on_Hf": 0.3}}, "Si_O_Si_bridges": 40, "oxygens_on_one_Si": 15, "O_O_bonds": 0}, "structure_from_the_learned_potentials": {"cell_angstrom": [10.5, 10.5, 29.0], "elements": "O Si O O O O Si O O O Si O O O Si O O Si O Si O Si O O O Si O Si Si O Si Si O O O O Si O O O O O Si O O O O O Si Si Si Si O O O O O O O O Si O O Si Si Si O O Si O Si O Hf O O O Hf Hf Hf O O O Hf Hf O O O Hf Hf O O Hf O O O O Hf O O Hf Hf Hf O O O O O O Hf O Hf O O O O O Hf O Hf Hf O Hf O Hf O O O O O O Hf O Hf O O O O O Hf Hf O O O O Al O O Al Al O Pb O O Pb O Al O Al O Al O O O", "tags": "1010111101100101101110101000101111011100001000010010101001000001011011002222222111221221121211111221122211222111212121212121212122112212121112111111111111111111111", "positions_angstrom": [[6.648, 3.342, 13.269], [9.276, 6.598, 8.863], [0.966, 10.216, 9.688], [2.996, 5.014, 5.146], [6.66, 1.618, 11.237], [7.846, 7.316, 15.807], [2.436, 6.152, 12.562], [0.419, 0.379, 12.177], [1.563, 6.036, 6.877], [9.06, 6.352, 10.47], [10.299, 10.19, 10.874], [9.256, 2.443, 7.43], [2.486, 1.594, 8.87], [8.552, 0.938, 17.656], [8.118, 1.306, 7.319], [9.024, 0.538, 10.446], [4.407, 9.777, 15.234], [5.619, 5.34, 8.417], [2.908, 0.333, 11.364], [2.518, 0.102, 9.843], [6.817, 6.216, 13.509], [3.418, 9.474, 7.4], [1.357, 2.998, 11.179], [8.483, 7.932, 8.345], [5.176, 1.155, 13.427], [4.455, 5.193, 5.849], [5.246, 6.572, 5.486], [1.819, 4.564, 6.213], [5.013, 0.79, 15.024], [4.248, 5.209, 7.507], [1.938, 0.462, 12.749], [1.814, 3.137, 9.701], [3.539, 5.767, 11.437], [3.082, 7.272, 13.485], [0.328, 7.123, 8.809], [4.77, 4.577, 15.1], [8.106, 0.968, 16.069], [3.179, 3.972, 9.59], [0.644, 3.569, 8.718], [4.739, 2.2, 7.563], [10.146, 8.079, 6.435], [4.772, 8.794, 6.824], [10.016, 7.122, 11.655], [6.522, 4.073, 7.898], [7.016, 1.912, 6.286], [3.622, 9.763, 9.003], [6.17, 6.789, 7.945], [6.814, 9.586, 10.458], [5.922, 2.996, 6.807], [5.887, 7.631, 6.571], [7.388, 0.556, 10.234], [8.675, 8.676, 6.919], [2.111, 9.725, 13.733], [8.685, 10.321, 6.968], [1.011, 6.501, 11.842], [0.257, 4.085, 6.11], [2.465, 3.141, 6.735], [10.031, 8.633, 11.11], [2.119, 8.528, 7.253], [7.323, 1.287, 8.734], [10.026, 3.853, 7.564], [3.101, 0.407, 6.667], [5.366, 3.873, 5.547], [7.887, 8.782, 16.457], [0.922, 7.451, 7.316], [5.805, 2.297, 12.429], [4.607, 3.214, 11.675], [9.201, 5.213, 7.964], [4.207, 4.466, 10.766], [5.47, 5.193, 10.002], [3.167, 1.871, 7.415], [7.318, 8.254, 6.081], [9.735, 2.477, 22.324], [8.38, 9.48, 23.785], [3.129, 5.976, 23.795], [8.38, 5.976, 23.786], [9.748, 5.975, 22.318], [7.078, 4.224, 23.424], [9.748, 9.478, 22.316], [6.044, 5.706, 17.524], [3.975, 0.598, 18.082], [4.132, 9.52, 20.268], [1.833, 7.726, 23.425], [7.085, 7.727, 23.416], [9.524, 5.964, 20.274], [8.321, 0.74, 21.835], [5.93, 2.478, 23.853], [10.011, 3.811, 15.394], [8.687, 7.656, 19.512], [3.072, 4.219, 21.844], [1.699, 3.547, 15.604], [1.825, 0.728, 23.432], [2.46, 6.307, 15.97], [9.038, 6.308, 17.939], [4.564, 5.726, 20.098], [4.077, 7.802, 18.39], [5.317, 9.652, 18.556], [0.678, 2.477, 23.854], [5.6, 4.224, 22.04], [2.536, 7.799, 19.714], [0.675, 6.415, 16.941], [4.496, 5.977, 22.322], [0.352, 4.224, 22.042], [5.94, 5.982, 23.844], [9.474, 2.493, 20.076], [10.312, 3.72, 13.525], [3.084, 7.729, 21.84], [5.599, 0.731, 22.04], [4.483, 2.478, 22.331], [8.023, 4.016, 17.963], [2.991, 0.878, 19.798], [0.758, 7.695, 18.565], [5.941, 9.475, 23.846], [1.986, 5.85, 19.652], [5.61, 7.728, 22.028], [6.484, 1.131, 15.752], [7.078, 0.729, 23.423], [6.72, 7.724, 19.323], [4.495, 9.478, 22.324], [2.447, 2.225, 16.949], [3.121, 2.48, 23.813], [0.429, 9.63, 17.748], [8.322, 4.218, 21.836], [9.532, 4.314, 19.083], [0.688, 5.98, 23.849], [9.433, 9.562, 20.071], [3.129, 9.48, 23.796], [2.339, 4.768, 13.444], [0.352, 0.731, 22.041], [3.07, 0.74, 21.845], [3.114, 4.211, 19.647], [0.295, 4.448, 17.517], [1.827, 4.224, 23.431], [8.372, 2.478, 23.804], [1.191, 8.546, 16.226], [0.362, 7.727, 22.032], [7.835, 4.791, 15.359], [8.335, 7.729, 21.831], [8.422, 0.785, 19.653], [2.852, 8.506, 15.025], [4.237, 2.509, 20.254], [0.688, 9.474, 23.847], [10.073, 5.943, 15.313], [1.105, 0.784, 16.929], [5.395, 6.623, 18.832], [1.694, 9.793, 19.361], [1.938, 2.441, 19.055], [3.022, 4.788, 15.225], [8.423, 6.387, 14.397], [4.004, 1.839, 15.747], [5.635, 3.354, 17.202], [3.484, 3.968, 17.669], [9.153, 7.122, 12.976], [6.672, 7.517, 11.495], [8.976, 2.138, 15.441], [6.304, 4.716, 14.25], [6.442, 9.149, 17.013], [7.707, 5.608, 17.002], [2.171, 1.855, 13.455], [1.365, 3.289, 12.933], [8.448, 9.966, 15.479], [8.996, 8.799, 17.68], [6.564, 0.336, 19.484]]}, "structure_after_r2SCAN": {"cell_angstrom": [10.5, 10.5, 29.0], "elements": "O Si O O O O Si O O O Si O O O Si O O Si O Si O Si O O O Si O Si Si O Si Si O O O O Si O O O O O Si O O O O O Si Si Si Si O O O O O O O O Si O O Si Si Si O O Si O Si O Hf O O O Hf Hf Hf O O O Hf Hf O O O Hf Hf O O Hf O O O O Hf O O Hf Hf Hf O O O O O O Hf O Hf O O O O O Hf O Hf Hf O Hf O Hf O O O O O O Hf O Hf O O O O O Hf Hf O O O O Al O O Al Al O Pb O O Pb O Al O Al O Al O O O", "tags": "1010111101100101101110101000101111011100001000010010101001000001011011002222222111221221121211111221122211222111212121212121212122112212121112111111111111111111111", "positions_angstrom": [[6.499, 3.339, 13.261], [9.276, 6.598, 8.863], [0.95, 10.211, 9.617], [2.996, 5.014, 5.146], [6.676, 1.654, 11.216], [7.534, 7.417, 15.563], [2.394, 6.164, 12.591], [0.315, 0.431, 12.075], [1.563, 6.036, 6.877], [9.053, 6.327, 10.45], [10.268, 10.168, 10.789], [9.256, 2.443, 7.43], [2.486, 1.594, 8.87], [8.514, 0.951, 17.409], [8.118, 1.306, 7.319], [8.976, 0.456, 10.343], [4.153, 9.897, 15.169], [5.619, 5.34, 8.417], [2.822, 0.311, 11.371], [2.494, 0.1, 9.832], [6.688, 6.211, 13.316], [3.418, 9.474, 7.4], [1.382, 3.057, 11.208], [8.483, 7.932, 8.345], [5.08, 1.108, 13.283], [4.455, 5.193, 5.849], [5.246, 6.572, 5.486], [1.819, 4.564, 6.213], [4.826, 0.869, 14.885], [4.248, 5.209, 7.507], [1.796, 0.457, 12.727], [1.805, 3.164, 9.723], [3.473, 5.774, 11.428], [3.026, 7.337, 13.46], [0.328, 7.123, 8.809], [4.637, 4.686, 15.025], [7.928, 1.073, 15.849], [3.153, 4.007, 9.535], [0.644, 3.569, 8.718], [4.739, 2.2, 7.563], [10.146, 8.079, 6.435], [4.772, 8.794, 6.824], [9.975, 7.125, 11.635], [6.522, 4.073, 7.898], [7.016, 1.912, 6.286], [3.622, 9.763, 9.003], [6.17, 6.789, 7.945], [6.7, 9.622, 10.414], [5.922, 2.996, 6.807], [5.887, 7.631, 6.571], [7.346, 0.557, 10.217], [8.675, 8.676, 6.919], [1.866, 9.687, 13.683], [8.685, 10.321, 6.968], [0.95, 6.5, 11.883], [0.257, 4.085, 6.11], [2.465, 3.141, 6.735], [10.058, 8.609, 11.035], [2.119, 8.528, 7.253], [7.323, 1.287, 8.734], [10.026, 3.853, 7.564], [3.101, 0.407, 6.667], [5.366, 3.873, 5.547], [7.597, 8.892, 16.174], [0.922, 7.451, 7.316], [5.733, 2.296, 12.358], [4.549, 3.192, 11.579], [9.201, 5.213, 7.964], [4.15, 4.491, 10.74], [5.434, 5.212, 9.995], [3.167, 1.871, 7.415], [7.318, 8.254, 6.081], [9.387, 2.72, 22.032], [8.033, 9.724, 23.493], [2.782, 6.22, 23.502], [8.032, 6.22, 23.494], [9.4, 6.219, 22.025], [6.731, 4.468, 23.131], [9.4, 9.721, 22.024], [5.728, 5.881, 17.342], [3.669, 0.81, 17.784], [3.854, 9.75, 19.963], [1.485, 7.97, 23.132], [6.737, 7.971, 23.124], [9.239, 6.187, 20.02], [7.974, 0.984, 21.542], [5.582, 2.722, 23.56], [9.813, 3.96, 15.257], [8.403, 7.866, 19.249], [2.724, 4.462, 21.551], [1.437, 3.63, 15.456], [1.478, 0.972, 23.139], [2.213, 6.434, 15.893], [8.713, 6.435, 17.736], [4.125, 6.033, 19.805], [3.751, 8.07, 18.052], [5.038, 9.87, 18.228], [0.33, 2.72, 23.562], [5.253, 4.468, 21.747], [2.221, 8.068, 19.414], [0.442, 6.561, 16.963], [4.148, 6.22, 22.03], [0.004, 4.468, 21.749], [5.592, 6.225, 23.552], [9.179, 2.682, 19.836], [10.2, 3.844, 13.392], [2.736, 7.972, 21.548], [5.252, 0.974, 21.748], [4.136, 2.722, 22.039], [7.629, 4.146, 17.808], [2.72, 1.092, 19.523], [0.26, 7.975, 18.543], [5.593, 9.719, 23.554], [1.683, 6.09, 18.868], [5.263, 7.972, 21.736], [6.28, 1.248, 15.668], [6.731, 0.973, 23.131], [6.396, 7.972, 19.057], [4.147, 9.722, 22.032], [2.218, 2.222, 16.658], [2.774, 2.723, 23.52], [0.034, 9.851, 17.54], [7.975, 4.461, 21.543], [9.149, 4.501, 18.894], [0.341, 6.224, 23.556], [9.101, 9.814, 19.78], [2.781, 9.723, 23.504], [2.305, 4.799, 13.467], [0.004, 0.975, 21.748], [2.723, 0.984, 21.553], [2.782, 4.418, 19.253], [-0.071, 4.534, 17.365], [1.479, 4.467, 23.138], [8.024, 2.722, 23.511], [0.948, 8.624, 16.21], [0.015, 7.971, 21.739], [7.638, 4.892, 15.234], [7.987, 7.972, 21.538], [8.098, 1.02, 19.397], [2.642, 8.524, 15.017], [3.927, 2.778, 19.93], [0.34, 9.718, 23.555], [9.874, 6.066, 15.224], [0.851, 0.867, 16.584], [5.065, 6.885, 18.559], [1.426, 10.022, 19.073], [1.673, 2.623, 18.719], [2.898, 4.86, 15.386], [8.271, 6.447, 14.272], [3.842, 2.0, 15.493], [5.416, 3.406, 17.083], [3.189, 4.182, 17.274], [9.005, 7.221, 12.88], [6.636, 7.536, 11.415], [8.753, 2.272, 15.243], [6.134, 4.77, 14.135], [6.164, 9.277, 16.735], [7.38, 5.757, 16.814], [2.018, 1.837, 13.463], [1.303, 3.35, 12.997], [8.181, 10.075, 15.201], [8.677, 8.889, 17.396], [6.242, 0.662, 19.079]]}, "run_times": ["melt and quench of 2 cells with the learned potential PET-MAD, 64 runs (163 atoms): 2,264 to 5,360 s each on 4 vCPUs (AMD EPYC, Intel Xeon).", "r²SCAN relaxation, 128 runs (163 atoms): 98 to 851 s each on 16 vCPUs (AMD EPYC, Intel Xeon).", "HSE06 single point, 4 runs (163 atoms): 408 to 839 s each on 16 vCPUs (AMD EPYC, Intel Xeon)."]}